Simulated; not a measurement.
{"formula": "RbTlPdCl4", "space_group": "Pmmm", "property": "relaxed structure and formation energy", "method": {"name": "r²SCAN+rVV10", "program": "our DFT code"}, "notes": ["A learned potential took the relaxation's first steps, and DFT finished it. No distortion of lower symmetry was looked for, except any that an order of spins or orbitals brings, so the crystal may be unstable against one.", "The values with spin–orbit coupling rest on a further run, with no atom moved. All the others leave it out. In our tests on six compounds, our DFT code and VASP differed by 0.01 eV per atom on average in the coupling's effect on the formation energy.", "The hull is built from a list of measured and predicted phases of these elements, in the same method. Most of those were relaxed by a learned potential and then loosely by DFT, which in a few left the potential's cell as it was.", "In our tests the cohesive energies of 22 transition metals missed by 0.4 eV per atom on average, and a compound carries its elements' errors in proportion.", "Without spin–orbit coupling, which lowers free atoms of Tl, Pb, Bi and Po, the cohesive energy is too high.", "Our list of phases has no other structure of this formula, so none was compared.", "In our tests on compounds of Rh, Ir, Pd, Pt or Au with oxygen or a halogen, the gap in r²SCAN+rVV10 was typically 30 to 50% narrower than HSE06's, which may itself be too wide."], "values": {"formation_energy_eV_per_atom": -1.34, "energy_above_hull_meV_per_atom": 12, "cohesive_energy_eV_per_atom": 3.18, "band_gap_eV": 1.54, "gap_is_direct": false, "least_direct_gap_eV": 1.7, "density_g_per_cm3": 4.18, "volume_Å3_per_atom": 30.51, "magnetic_order": "none", "formation_energy_with_spin_orbit_eV_per_atom": -1.314, "band_gap_with_spin_orbit_eV": 1.51, "least_direct_gap_with_spin_orbit_eV": 1.67, "dimensions_of_bonding": 3, "is_polar": false, "nearest_neighbours_Å": {"Pd–Cl": 2.32, "Tl–Cl": 3.27, "Rb–Cl": 3.31}, "neighbours": {"Rb": "8 Cl at 3.31 Å [distorted RbCl₈ cube]", "Tl": "8 Cl at 3.27 Å [distorted TlCl₈ cube]", "Pd": "4 Cl at 2.32 Å [PdCl₄ square]", "Cl": "1 Pd at 2.32 Å, 2 Tl at 3.27 Å and 2 Rb at 3.31 Å"}, "lowest_mixture_of_other_formulas": [{"formula": "RbPdCl3", "space_group": "Pm-3m", "share_of_atoms": 0.714, "formation_energy_eV_per_atom": -1.408, "structure_is_from": "the Materials Project"}, {"formula": "TlCl", "space_group": "Pm-3m", "share_of_atoms": 0.286, "formation_energy_eV_per_atom": -1.214, "structure_is_from": "the Materials Project"}], "energy_above_that_mixture_meV_per_atom": 12}, "structure": {"cell": {"a": 4.202, "b": 7.068, "c": 7.192}, "sites": [["Rb", "1a", 0, 0, 0], ["Tl", "1g", 0, 0.5, 0.5], ["Pd", "1d", 0.5, 0, 0.5], ["Cl", "4v", 0.5, 0.232, 0.2725]], "relaxed_in": "r²SCAN+rVV10", "before_relaxation": {"source": "a calculated one from the Open Quantum Materials Database", "space_group": "Pmmm", "cell": {"a": 4.328, "b": 7.176, "c": 7.241}, "sites": [["Rb", "1a", 0, 0, 0], ["Tl", "1g", 0, 0.5, 0.5], ["Pd", "1d", 0.5, 0, 0.5], ["Cl", "4v", 0.5, 0.2305, 0.2733]]}}, "notes_on_the_results": {"notes": ["Through its 8 Cl, Tl shares faces with 2 Tl, and edges with 4 Pd. Through its 4 Cl, Pd shares edges with 4 Tl. That count leaves out Rb.", "The formation energy is relative to bcc Rb, hcp Tl, fcc Pd (ferromagnetic in r²SCAN+rVV10, unlike the real metal; the moments lower that metal by about 10 meV per Pd atom) and Cl₂ molecules.", "No moments survive from a start with parallel spins.", "The band gap is indirect, from the zone-boundary point k = (0, 0, 0.5) to the zone-boundary point k = (0, 0.5, 0.5). The least direct gap lies at a point near k = (0.21, 0.5, 0.5). Here k is in the reciprocal axes of the conventional cell."], "on_the_method": {"known_error": "On compounds with a large volume per atom in our tests, it missed measured formation enthalpies by 0.06 eV per atom and volumes by 1.7% on average. Its competing phases and elements may have used any of our builds. Put on one zero, their energies agreed within 0.13 meV per atom in nine of ten, but about one magnetic run in fifty ended in another state."}}, "run_times": {"relaxation_and_ground_state": ["The learned potential PET-MAD, first guess at the structure, which DFT may not use (7 atoms): 13 s on 4 vCPUs (AMD EPYC).", "Our DFT code, r²SCAN+rVV10 single point, 2 runs (7 atoms): 8 s (48 k-points, spin-polarised) and 9 s (45 k-points) on 4 vCPUs.", "Our DFT code, r²SCAN+rVV10 relaxation (7 atoms, 48 k-points, 7 steps): 21 s on 4 vCPUs (Intel Xeon).", "Our DFT code, r²SCAN+rVV10 relaxation (7 atoms, 180 k-points, 2 steps): 9 s on 16 vCPUs (Intel Xeon).", "Our DFT code, r²SCAN+rVV10 single point with band energies, 3 runs (7 atoms, 48 k-points): from 10 s (bands at 7 k-points) to 24 s (bands at 69 k-points) on 4 vCPUs (Intel Xeon), summing to 48 s.", "Our DFT code, r²SCAN+rVV10+SOC single point with band energies (7 atoms, 45 k-points, bands at 15 k-points): 7 s on 16 vCPUs (Intel Xeon).", "Together these used 11 vCPU-minutes."]}}